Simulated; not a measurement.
{"formula": "Sc8MnAl2", "space_group": "Immm", "property": "magnetic ordering temperature, exchange couplings and magnons", "method": {"name": "r²SCAN linear response, with a classical Monte Carlo", "program": "The DFT code and UppASD 6.0.2"}, "notes": ["The spins are turned slightly, with all the electrons free to relax, and the energy is mapped on E = −Σ J e·e over pairs of unit vectors, so a positive J favours parallel spins.", "The model leaves out anisotropy, which can hold a collinear order against a small gain.", "The Curie–Weiss temperature is much rougher than an ordering temperature, and can have the wrong sign where couplings compete.", "A coupling's neighbours are the number of such pairs that an atom of its first site has, on average.", "An element's sites are numbered as they come in the structure.", "The remaining notes are on the crystal's structure and ground state.", "r²SCAN can give a metal moments that are too large, or that the real one lacks, and can choose the wrong order."], "caution": "Some of these results are doubtful; see the notes after them.", "structure": {"cell": {"a": 4.979, "b": 6.625, "c": 14.513}, "sites": [["Sc", "4g", 0, 0.2613, 0], ["Sc", "4i", 0, 0, 0.1845], ["Sc", "8l", 0, 0.2287, 0.3691], ["Mn", "2b", 0, 0.5, 0.5], ["Al", "4j", 0.5, 0, 0.313]], "relaxed_in": "r²SCAN", "starting_structure": "a calculated one from the Alexandria database"}, "values": {"curie_temperature_K": null, "mean_field_temperature_K": null, "curie_weiss_temperature_K": 177, "model_keeps_the_order": false, "magnon_bandwidth_meV": null, "mean_spins_by_hirshfeld_partitioning_μB": {"Mn": 3.03}, "chief_couplings": [{"pair": "Mn–Mn", "distance_Å": 4.98, "neighbours": 2, "J_meV": -25.8}, {"pair": "Mn–Mn", "distance_Å": 6.62, "neighbours": 2, "J_meV": 20.8}, {"pair": "Mn–Mn", "distance_Å": 8.36, "neighbours": 8, "J_meV": 6.8}, {"pair": "Mn–Mn", "distance_Å": 9.96, "neighbours": 2, "J_meV": 4.2}, {"pair": "Mn–Mn", "distance_Å": 10.93, "neighbours": 8, "J_meV": -3.1}, {"pair": "Mn–Mn", "distance_Å": 12.55, "neighbours": 8, "J_meV": 1.2}]}, "ground_state": {"method": "r²SCAN", "program": "dft", "energy_above_hull_meV_per_atom": 79, "magnetic_order": "ferrimagnetic", "kind_of_order_is_decided_in_this_method": false}, "notes_on_the_results": {"notes": ["In this calculation it is a metal. The moments on Sc1 (0.62 μB), Sc2 (0.71 μB) and Sc3 (0.55 μB) count as induced, and not as spins. Induced moments are by Hirshfeld's partitioning. The spins of Mn are given the atoms' own moments, by Hirshfeld's partitioning, since the DFT code's figure for the moment that turns with each is much smaller, or of the other sign. The magnons depend on that choice, and are rough.", "All of one atom's couplings add up to: Mn +45.7 meV. The model fades them out between 12 and 24 Å, and each sum is of the faded ones, though the chief couplings are given whole.", "Cooled in UppASD, the model ends in a spiral with a period of about 13 Å, 44 meV per spin below this order. That gain is 66.0% of the cooled state's energy. In that state the Mn–Mn pairs at 4.98 Å that are parallel in this order have a mean cosine of −0.75, and the Mn–Mn pairs at 10.93 Å that are parallel in this order have a mean cosine of −0.88.", "In a classical Monte Carlo (UppASD) the cooled state orders at 377 K, against 502 K in mean field. Since that state isn't the collinear order that was calculated, neither of its temperatures is given as a value. Couplings from small turns may not hold so far from the calculated order, so they suggest only that turning some spins would lower it.", "The response is on a k-mesh of 384 points, with a smearing of 0.1 eV.", "A metal's distant couplings converge slowly. In our test on 142 metals of up to 16 atoms, by the force theorem, a k-mesh 1.5 times as fine, with the couplings faded out by 36 Å, changed the mean-field temperature by a median 1%. It changed those stiffnesses and magnon speeds that we would give as values by a median 3%, and one in ten by over 14%, and it reversed the order's stability against small turns in 9 of the metals.", "The remaining notes are on the crystal's structure and ground state.", "The magnetic order is undecided, since the lowest states are too close to rank with confidence."]}, "run_times": {"this_property": ["r²SCAN single point (11 atoms, 64 k-points, spin-polarised, light settings): 8 s on 4 vCPUs (AMD EPYC).", "r²SCAN single point with exchange couplings (11 atoms, 384 k-points, spin-polarised): 4.7 min on 16 vCPUs (Intel Xeon).", "UppASD, classical Heisenberg Monte Carlo temperature scan with the model's ground state (1 spin and 114 couplings per cell, supercells of some thousands of spins): 2.6 min on 2 vCPUs (AMD EPYC).", "Together these used 81 vCPU-minutes."]}}